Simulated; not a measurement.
{"formula": "FeV2O4", "space_group": "Fd-3m", "property": "the elastic constants, and the bulk, shear and Young's moduli", "method": {"name": "small strains, starting from the crystal as relaxed in r²SCAN+rVV10", "program": "our DFT code", "run_in": "r²SCAN+rVV10", "as_run": ["Our DFT code strained the relaxed crystal, in r²SCAN+rVV10."], "in_general": "The cell is strained slightly along each independent direction, its atoms are relaxed, and the elastic constants are read from the stresses, in the ground state's own method and magnetic order. The moduli are Hill's means for a dense polycrystal at 0 K. They say how a perfect crystal gives at first, and nothing of when it yields or breaks. Our DFT code, VASP or ABINIT gives the forces and stresses, and our own scripts fit the constants to them. Outside our DFT code they also relax the atoms, and they correct VASP's stress for its cutoff."}, "notes": ["Our DFT code strained the relaxed crystal, in r²SCAN+rVV10."], "values": {"bulk_modulus_in_GPa": 207, "shear_modulus_in_GPa": 66, "Young's_modulus_in_GPa": 179}, "structure": {"origin_choice": 2, "cell": {"a": 8.354}, "sites": [["Fe", "8a", 0.125, 0.125, 0.125], ["V", "16d", 0.5, 0.5, 0.5], ["O", "32e", 0.2565, 0.2565, 0.2565]], "relaxed_in": "r²SCAN+rVV10", "starting_structure": "a measured one from the Crystallography Open Database"}, "notes_on_the_results": {"notes": ["Elastic constants in GPa (atoms relaxed under strains of about 1%, averaged over magnetic domains): C₁₁ = 288, C₁₂ = 167, C₄₄ = 69.6.", "A polycrystal, by Hill's mean: bulk modulus 207 GPa, shear modulus 65.8 GPa, Young's modulus 179 GPa, Poisson's ratio 0.36."]}, "run_times": {"this_calculation": ["Our DFT code, r²SCAN+rVV10 relaxation in a fixed cell for the elastic constants, 5 runs (14 atoms, 12×12×12 k-mesh, spin-polarised): from 1.9 min (1 step) to 25 min (5 steps) on 16 vCPUs, summing to 62 min."]}}